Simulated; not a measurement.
{"material": "amorphous SiO₂/largely crystalline HfO₂ with an oxide layer of 75% Tb and 25% Sc", "family": "dipole layers between amorphous silica and largely crystalline hafnia", "design": {"dopant": "Sc", "codopant": "Tb", "share": 75}, "added_cations_1e14_per_cm2": {"Sc": 1.81, "Tb": 5.44}, "method": "Learned potentials made this structure. NEP89 quenched the two films, and PET-MAD relaxed them, and then, with every mass set to 25 u, melted the middle of the stack at 5000 K, held it at 3200 K for 4.5 ps, cooled it to 1400 K in 9 ps and then to 100 K, and relaxed it. r²SCAN in our DFT code at 500 eV (PAW, Γ point, dipole correction) then relaxed it for up to 12 steps, towards 0.12 eV/Å. Atoms tagged 0 stayed where the potentials put them, and those tagged 2 moved as one body. The undoped stacks' and crystalline oxides' values were calculated beforehand in our DFT code, with the same PAW files. A threshold shift is the vacuum step of a blank, which is the same stack with a layer of HfO₂, less this stack's. The learned potential is poor for open 4f shells, so it melted Y in place of Tb, and only the DFT relaxation tells the two apart. There Tb is trivalent, with its 4f electrons held in the core, so their levels are left out of the gap.", "check_against_measurements": "This method missed its check: for six elements, differences between mean shifts were 0.32 V off, where 0.25 was allowed and predicting no change gives 0.44. That supports a large change's direction, and not its size. The other quantities are unchecked. Measured with Sc alone, in other stacks: −0.05 V for a whole film of its oxide, with fixed charge taken out (Adachi et al., ECS Transactions 11(4), 157, 2007). No measured shift was compared for Tb.", "limits": "There is no silicon channel, gate metal or fixed charge, and the layer was put at the interface by hand. The potentials have no explicit long-range electrostatics. PET-MAD's energies favour large dipoles more than r²SCAN's do, so it probably exaggerates differences between layers. The slab's free faces can set its gap. The melt's height is fixed by an assumed volume for each oxide, which the added thickness mostly repeats.", "note": "This is one small glass. Its step scatters from glass to glass by 0.6 to 1.2 V, depending on the layer, so only the mean of many is a prediction. A state's shares are as our DFT code divides it among the atoms, and another division would give other shares.", "caution": "Some of these results are doubtful; see the notes after them.", "zero_of_the_shifts": "The blank only adds HfO₂ to HfO₂, which should shift nothing, yet its vacuum step lies 0.26 ± 0.05 V from that of the stack with no layer, for an unknown cause. So the zero of these shifts is unsure by about that much, and those from the blank were mostly more negative than the measured ones. This layer's mean shift is negative from the blank and positive from the stack with no layer, so the calculation doesn't show which way it moves a threshold.", "threshold_shift_of_all_cells_V": {"mean": -0.254, "standard_error": 0.078, "cells": 127, "mean_from_the_stack_with_no_layer": 0.014}, "r2SCAN": {"vacuum_step_hafnia_less_silica_eV": 0.365, "slab_gap_eV": 3.651, "highest_filled_state_shares": {"Si": 0.0, "O": 0.94, "Hf": 0.06, "Tb": 0.0, "Sc": 0.0}, "lowest_empty_state_shares": {"Si": 0.1, "O": 0.55, "Hf": 0.15, "Tb": 0.01, "Sc": 0.19}, "threshold_shift_V": -2.457, "largest_force_left_eV_per_angstrom": 0.073, "dopants": {"Sc": {"effective_coordination_number": 3.21, "oxygen_bond_angstrom": 1.967, "share_of_its_oxygens_on_Si": 0.43, "share_of_its_oxygens_on_Hf": 0.43}, "Tb": {"effective_coordination_number": 5.78, "oxygen_bond_angstrom": 2.306, "share_of_its_oxygens_on_Si": 0.41, "share_of_its_oxygens_on_Hf": 0.67}}, "Si_O_Si_bridges": 41, "oxygens_on_one_Si": 14, "O_O_bonds": 0}, "structure_from_the_learned_potentials": {"cell_angstrom": [10.5, 10.5, 29.0], "elements": "Si O Si Si Si O O O O Si O O Si O O O O O Si O O Si O O Si Si O Si O Si O O O O Si O O Si O Si O O O Si Si O Si Si Si O Si O O O Si O O O O O O O O Si O O O O O Si O O O Hf Hf Hf Hf Hf Hf O Hf O Hf O O O O O Hf Hf O O O O Hf O O O Hf O O O O O Hf O O O O Hf Hf Hf Hf O O O O O O O O Hf O Hf O O O Hf O O O O Hf O O O O Hf O Hf O O Hf O O O Tb Sc O Tb Tb O O O O O Tb O O O O Tb Tb Sc", "tags": "11110110001110111110001100100110001001000111100100111100011001000011011112122121111121212221122221111212121121221211221111211221112211222222122211111111111111111111", "positions_angstrom": [[9.514, 8.344, 11.662], [9.446, 9.946, 11.624], [6.672, 7.871, 11.803], [2.675, 7.926, 9.272], [8.864, 7.868, 6.291], [9.859, 2.043, 11.788], [2.529, 6.723, 13.127], [5.533, 2.681, 6.628], [7.373, 4.471, 5.988], [2.384, 2.802, 8.844], [1.756, 0.744, 15.345], [9.179, 3.948, 10.276], [5.273, 5.084, 11.778], [10.433, 10.126, 8.519], [3.342, 9.404, 9.249], [8.7, 1.168, 9.71], [9.512, 7.783, 10.135], [3.213, 1.623, 9.605], [8.117, 7.452, 9.342], [9.747, 3.645, 5.34], [7.304, 3.575, 8.433], [9.928, 2.061, 5.72], [5.701, 6.635, 12.075], [2.184, 3.059, 14.073], [4.35, 5.27, 8.748], [6.373, 3.944, 7.139], [2.109, 7.729, 10.77], [0.784, 9.171, 7.507], [3.167, 4.187, 8.629], [8.131, 1.626, 15.229], [0.418, 4.37, 12.068], [6.188, 0.344, 5.61], [8.029, 0.079, 7.455], [1.421, 7.861, 8.193], [0.006, 3.287, 10.937], [2.064, 2.247, 7.381], [4.922, 0.519, 7.962], [5.849, 0.224, 12.021], [10.311, 8.581, 6.37], [8.949, 4.845, 6.121], [3.718, 6.763, 8.828], [0.265, 7.892, 12.602], [8.21, 7.664, 12.414], [8.481, 4.537, 8.955], [4.143, 0.31, 9.352], [1.906, 10.106, 6.824], [2.13, 1.106, 6.247], [8.803, 0.879, 11.298], [5.07, 1.144, 6.462], [5.334, 5.141, 7.48], [2.383, 2.246, 15.441], [6.039, 9.174, 12.479], [5.198, 0.257, 10.555], [7.802, 5.885, 9.5], [7.746, 10.481, 5.849], [3.649, 1.097, 5.664], [9.071, 6.394, 5.616], [5.075, 4.954, 10.168], [6.536, 4.188, 12.301], [9.815, 1.931, 7.349], [0.899, 1.515, 5.249], [0.762, 8.421, 15.579], [9.45, 4.824, 7.678], [9.256, 0.728, 8.288], [8.181, 7.773, 7.776], [7.981, 8.925, 5.41], [4.025, 4.502, 12.644], [7.315, 0.959, 11.906], [8.751, 1.072, 5.132], [1.978, 8.017, 12.379], [6.931, 8.171, 10.201], [1.086, 3.015, 9.8], [8.718, 9.061, 19.953], [7.078, 9.202, 23.439], [5.287, 8.014, 17.506], [8.828, 6.618, 22.34], [5.326, 1.366, 22.337], [3.728, 5.452, 19.671], [5.326, 6.616, 22.341], [8.952, 6.799, 16.445], [6.986, 5.056, 19.598], [8.883, 1.043, 20.16], [8.629, 7.728, 18.356], [3.499, 1.463, 18.261], [1.825, 10.497, 23.808], [10.46, 3.592, 18.554], [0.081, 5.209, 21.86], [0.086, 1.031, 18.211], [0.077, 9.205, 23.44], [1.826, 6.616, 22.344], [0.073, 10.459, 21.855], [1.867, 6.469, 20.226], [3.765, 8.996, 16.56], [3.575, 10.454, 21.853], [0.077, 3.952, 23.441], [7.078, 2.479, 22.049], [1.824, 2.803, 23.865], [7.902, 4.234, 17.545], [0.017, 10.124, 19.712], [1.702, 3.096, 16.636], [0.509, 6.079, 17.914], [8.828, 8.054, 23.867], [8.92, 6.296, 19.92], [5.326, 10.495, 23.81], [6.957, 10.312, 19.633], [0.078, 7.735, 22.049], [6.832, 6.505, 18.096], [7.049, 1.327, 18.285], [8.825, 10.495, 23.814], [3.617, 0.029, 19.736], [8.828, 1.367, 22.339], [3.577, 9.202, 23.438], [8.739, 2.405, 18.588], [1.826, 8.056, 23.868], [5.351, 1.051, 20.29], [2.206, 4.029, 19.575], [7.079, 10.452, 21.854], [3.576, 7.728, 22.052], [5.411, 6.349, 20.316], [1.976, 9.328, 19.264], [1.743, 1.163, 20.256], [7.04, 5.67, 16.117], [0.076, 2.487, 22.046], [1.714, 2.378, 18.612], [9.205, 2.26, 16.326], [7.078, 7.729, 22.05], [8.824, 5.245, 23.811], [1.966, 4.846, 13.301], [8.271, 3.629, 20.033], [5.221, 4.126, 18.992], [5.327, 2.803, 23.864], [3.573, 5.202, 21.858], [0.322, 5.246, 19.718], [5.676, 4.237, 15.762], [7.074, 5.203, 21.856], [3.576, 2.48, 22.05], [5.325, 5.244, 23.814], [3.575, 3.951, 23.441], [8.828, 2.803, 23.867], [1.824, 1.368, 22.336], [3.758, 6.711, 18.093], [5.327, 8.054, 23.864], [7.077, 3.951, 23.439], [1.826, 5.246, 23.82], [3.978, 1.932, 15.547], [7.169, 9.045, 17.898], [5.541, 2.888, 14.062], [8.438, 4.234, 12.943], [4.968, 0.888, 13.176], [3.602, 10.126, 14.698], [10.121, 4.494, 16.526], [10.26, 8.929, 17.96], [5.931, 7.248, 15.779], [0.683, 5.447, 14.765], [6.57, 1.604, 15.65], [8.026, 2.68, 13.956], [10.398, 10.414, 16.199], [8.77, 0.193, 14.86], [8.378, 5.376, 14.477], [2.594, 9.35, 12.955], [5.083, 9.249, 19.247], [1.856, 7.872, 17.593], [5.396, 2.527, 17.374], [10.072, 7.14, 14.784]]}, "structure_after_r2SCAN": {"cell_angstrom": [10.5, 10.5, 29.0], "elements": "Si O Si Si Si O O O O Si O O Si O O O O O Si O O Si O O Si Si O Si O Si O O O O Si O O Si O Si O O O Si Si O Si Si Si O Si O O O Si O O O O O O O O Si O O O O O Si O O O Hf Hf Hf Hf Hf Hf O Hf O Hf O O O O O Hf Hf O O O O Hf O O O Hf O O O O O Hf O O O O Hf Hf Hf Hf O O O O O O O O Hf O Hf O O O Hf O O O O Hf O O O O Hf O Hf O O Hf O O O Tb Sc O Tb Tb O O O O O Tb O O O O Tb Tb Sc", "tags": "11110110001110111110001100100110001001000111100100111100011001000011011112122121111121212221122221111212121121221211221111211221112211222222122211111111111111111111", "positions_angstrom": [[9.563, 8.376, 11.647], [9.542, 9.979, 11.578], [6.711, 7.909, 11.79], [2.682, 7.934, 9.256], [8.864, 7.868, 6.291], [9.881, 2.088, 11.779], [2.631, 6.76, 13.045], [5.533, 2.681, 6.628], [7.373, 4.471, 5.988], [2.384, 2.802, 8.844], [1.932, 0.772, 15.268], [9.216, 3.996, 10.271], [5.38, 5.094, 11.742], [10.433, 10.126, 8.519], [3.347, 9.413, 9.237], [8.737, 1.201, 9.707], [9.535, 7.788, 10.124], [3.217, 1.627, 9.606], [8.131, 7.467, 9.347], [9.747, 3.645, 5.34], [7.304, 3.575, 8.433], [9.928, 2.061, 5.72], [5.759, 6.657, 12.021], [2.278, 3.054, 13.959], [4.35, 5.27, 8.748], [6.373, 3.944, 7.139], [2.089, 7.733, 10.727], [0.784, 9.171, 7.507], [3.167, 4.187, 8.629], [8.28, 1.581, 15.15], [0.509, 4.393, 12.021], [6.188, 0.344, 5.61], [8.029, 0.079, 7.455], [1.421, 7.861, 8.193], [0.04, 3.316, 10.92], [2.064, 2.247, 7.381], [4.922, 0.519, 7.962], [5.881, 0.238, 11.988], [10.311, 8.581, 6.37], [8.949, 4.845, 6.121], [3.718, 6.763, 8.828], [0.319, 7.916, 12.575], [8.245, 7.731, 12.389], [8.477, 4.549, 8.958], [4.149, 0.314, 9.356], [1.906, 10.106, 6.824], [2.13, 1.106, 6.247], [8.852, 0.898, 11.297], [5.07, 1.144, 6.462], [5.334, 5.141, 7.48], [2.545, 2.282, 15.34], [6.035, 9.191, 12.466], [5.244, 0.261, 10.514], [7.797, 5.901, 9.49], [7.746, 10.481, 5.849], [3.649, 1.097, 5.664], [9.071, 6.394, 5.616], [5.112, 4.95, 10.14], [6.672, 4.233, 12.236], [9.815, 1.931, 7.349], [0.899, 1.515, 5.249], [1.03, 8.455, 15.487], [9.45, 4.824, 7.678], [9.256, 0.728, 8.288], [8.181, 7.773, 7.776], [7.981, 8.925, 5.41], [4.146, 4.523, 12.619], [7.359, 0.94, 11.879], [8.751, 1.072, 5.132], [2.036, 8.048, 12.333], [6.959, 8.219, 10.185], [1.068, 2.998, 9.753], [8.967, 9.079, 19.873], [7.342, 9.237, 23.337], [5.536, 8.037, 17.408], [9.092, 6.653, 22.238], [5.59, 1.402, 22.235], [4.001, 5.475, 19.581], [5.59, 6.651, 22.239], [9.172, 6.86, 16.345], [7.246, 5.091, 19.528], [9.142, 1.064, 20.064], [8.874, 7.758, 18.279], [3.714, 1.478, 18.152], [2.089, 10.532, 23.706], [10.699, 3.604, 18.505], [0.345, 5.245, 21.758], [0.334, 1.051, 18.116], [0.341, 9.24, 23.338], [2.09, 6.652, 22.242], [0.337, 10.494, 21.753], [2.131, 6.51, 20.101], [3.994, 9.011, 16.478], [3.839, 10.489, 21.751], [0.341, 3.988, 23.339], [7.342, 2.515, 21.947], [2.088, 2.838, 23.763], [8.204, 4.287, 17.454], [0.264, 10.148, 19.631], [1.872, 3.129, 16.538], [0.728, 6.091, 17.806], [9.092, 8.089, 23.765], [9.181, 6.318, 19.82], [5.59, 10.53, 23.708], [7.198, 10.332, 19.543], [0.342, 7.77, 21.947], [7.084, 6.536, 18.01], [7.303, 1.337, 18.188], [9.089, 10.531, 23.712], [3.864, 0.06, 19.647], [9.092, 1.402, 22.237], [3.841, 9.238, 23.336], [8.977, 2.415, 18.511], [2.09, 8.092, 23.766], [5.599, 1.088, 20.171], [2.467, 4.063, 19.456], [7.343, 10.488, 21.752], [3.84, 7.764, 21.95], [5.672, 6.386, 20.212], [2.218, 9.352, 19.212], [1.996, 1.204, 20.155], [7.284, 5.687, 16.056], [0.34, 2.522, 21.944], [1.944, 2.402, 18.524], [9.363, 2.208, 16.24], [7.342, 7.764, 21.948], [9.088, 5.28, 23.709], [2.096, 4.86, 13.233], [8.487, 3.63, 19.943], [5.486, 4.164, 18.895], [5.591, 2.838, 23.762], [3.837, 5.237, 21.756], [0.598, 5.279, 19.622], [5.938, 4.23, 15.733], [7.338, 5.238, 21.754], [3.84, 2.515, 21.948], [5.589, 5.279, 23.712], [3.839, 3.986, 23.339], [9.092, 2.839, 23.765], [2.088, 1.404, 22.234], [4.032, 6.728, 17.997], [5.591, 8.089, 23.762], [7.341, 3.986, 23.337], [2.09, 5.281, 23.718], [4.138, 2.004, 15.464], [7.421, 9.074, 17.809], [5.715, 2.904, 14.025], [8.58, 4.223, 12.9], [5.003, 0.938, 13.108], [3.725, 10.127, 14.616], [10.338, 4.491, 16.455], [10.513, 8.942, 17.885], [6.18, 7.259, 15.684], [0.91, 5.471, 14.706], [6.717, 1.525, 15.563], [8.138, 2.663, 13.898], [10.581, 10.43, 16.127], [8.949, 0.174, 14.734], [8.617, 5.352, 14.418], [2.653, 9.402, 12.84], [5.322, 9.28, 19.142], [2.11, 7.888, 17.542], [5.601, 2.514, 17.331], [10.308, 7.174, 14.748]]}, "notes_on_the_results": {"known_limit": "Where our DFT code holds a lanthanide's 4f shell in the core, it uses pslibrary's PAW files with an added f projector. That projector was set by agreement with VASP, so a repeat in VASP isn't wholly independent. "}, "run_times": ["melt and quench of 2 cells with the learned potential PET-MAD, 64 runs (164 atoms): 1,965 to 4,419 s each on 4 vCPUs (AMD EPYC, Intel Xeon).", "r²SCAN relaxation in our DFT code, 128 runs (164 atoms): 109 to 863 s each on 16 vCPUs (AMD EPYC, Intel Xeon).", "HSE06 single point in our DFT code, 4 runs (164 atoms): 542 to 845 s each on 16 vCPUs (AMD EPYC, Intel Xeon)."]}